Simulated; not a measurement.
{"step": "SiHCl3* → SiHCl2* + Cl*", "face": "CoSi₂(111)", "about": "Part of a network of reactions for the thermal atomic layer deposition of CoSi2 on itself. The slab was cut from the crystal at rev-vdW-DF2's lattice (a = 5.349 Å), and is 10.7 Å thick, with its lowest 50% of atoms held and Si outermost. In rev-vdW-DF2 it had the lowest surface energy of 18 endings of 9 low-index faces that aren't polar, each in its smallest cell, at chemical potentials midway between those of the film's equilibria with its two neighbouring solids. In rev-vdW-DF2's tests of this slab with Cl, CO and an adatom, a finer k-mesh than the energies' moved an energy of adsorption by up to 0.02 eV (1.6%), a wider cell (where the site was the same) by 0.01 eV (1.2%), and more held layers by 0.09 eV (7.5%), where the percentages are of those energies' mean size.", "method": "Plane-wave PAW DFT in our DFT code. rev-vdW-DF2 made the structures and vibrations, from starts that learned potentials proposed, and r²SCAN+rVV10, optB88-vdW and RPBE are single points on those structures. optB88-vdW is close kin to rev-vdW-DF2, so their agreement shows little, and RPBE has no dispersion, so it binds large fragments too weakly. A star marks what is adsorbed. Each fragment is alone in its cell on a clean face, where a film that grows is crowded and rough. Energies are electronic, with no zero-point energy unless they say so. The slab is Co36Si72, with its lowest 54 atoms held, in a cell of 1.12 nm² by 30 Å, with a dipole correction. Its k-mesh is 2×2 shifted for structures and 3×3 shifted for energies, which are extrapolated from a Gaussian smearing of 0.2 eV. Each energy had a search for lower electronic states. rev-vdW-DF2's also tested for a magnet, and the other methods have spin only where it found one. Wavenumbers are with the slab held still, so by the reduced mass the stretch of a bond to one of its atoms is too low, by up to about half where that atom is much the lighter. Reactants and products are each at their lowest found, and apart, from runs that aren't among those timed here. For a metal complex that any cycle doses, a whole silane, H2, O2, O3 and N2O, that is only among the forms in which it lands from the gas. Free molecules and solids were relaxed in rev-vdW-DF2 too, in cells and meshes of their own, and each method has one cutoff for them and the slab. Atoms count as bonded within 1.22 times the sum of their covalent radii plus 0.1 Å, and hollows of different stacking aren't told apart.", "search": "The learned potential PET-MAD began 18 scans and 40 guesses with the bonds half made, and refined the lowest, which it also tried at 24 other places. Another learned potential climbed from 32 copies of the lowest tops. DFT tried 4 of the lowest paths, and a lower one may exist. Moves between sites and conformers are taken to be faster than the step. One calculator jumped between all these structures, which is the likely cause of any warning on its trajectory's energy.", "known_errors": ["Against 15 barriers of small molecules on Ru, Rh, Ir and NiAl, derived from measurements (three are those of functionals that match molecular beams, one of them RPBE), the mean absolute error was 0.41 eV (46% of the mean size) in rev-vdW-DF2, 0.50 (55%) in r²SCAN+rVV10, 0.35 (39%) in optB88-vdW and 0.16 (18%) in RPBE. On average rev-vdW-DF2 put the 7 from the gas 0.56 eV (77%) too low, the 5 splittings on the surface 0.29 eV (31%) too low and the 3 recombinations 0.28 eV (22%) too high. In rev-vdW-DF2, 29 differences between them of over 0.2 eV (0.87 on average) were 58% off, and 86% had the right sign. So rev-vdW-DF2 missed our pass mark (0.2 eV and 25%, with differences under 50% off and 85% right in sign). RPBE met it. Trends between faces are barely tested. No measured case had a halogen, a precursor or a large ligand, or was on Mo or a silicide.", "A random 162 steps were searched again on PET-MAD alone, about three times as hard and from another seed. In rev-vdW-DF2 its top was over 0.1 eV lower (about 14% of a typical barrier) in 24, and that much higher in 11. Only 10 of the lower ones were converged saddles that lead to the products, and those were at most 0.5 eV lower.", "As a test of the program alone, VASP made r²SCAN+rVV10 single points on the same structures for 1099 steps of smaller fragments without spin. Its barriers differed from our DFT code's by a mean 0.004 eV (0.6% of their mean size), and by at most 0.03."], "outcome": "The top is a saddle that was converged on DFT's forces, with a negative curvature along its mode. DFT relaxations from its two sides gave the structures before and after it. Those could stop at 0.05 eV/Å, so either may be a shelf and no true minimum.", "top_above_the_reactants_eV": {"rev-vdW-DF2": 1.02, "r²SCAN+rVV10": 1.0, "optB88-vdW": 1.11, "RPBE": 1.32, "range": "0.32 eV, 29% of their mean size (0.11 eV without RPBE)"}, "top_above_the_free_molecule_eV": {"rev-vdW-DF2": 0.63, "r²SCAN+rVV10": 0.59, "optB88-vdW": 0.61, "RPBE": 1.54, "range": "0.95 eV, 113% of their mean size (0.04 eV without RPBE)", "signs": "agree"}, "reaction_energy_eV": {"rev-vdW-DF2": -0.77, "r²SCAN+rVV10": -0.96, "optB88-vdW": -0.62, "RPBE": -0.36, "range": "0.60 eV, 89% of their mean size (0.34 eV without RPBE)", "signs": "agree"}, "rates": {"about": "By transition-state theory, at kT/h over the highest in free energy of the top and the two sides, with no tunnelling, diffusion or count of equivalent paths. Where two fragments meet, a constant is per site, and is to be multiplied by both coverages. The adsorbate's atoms vibrate harmonically on a rigid slab, with imaginary modes and those under 50 cm⁻¹ raised to that, which understates the entropy of what is loosely bound.", "°C": [200, 300, 400], "forward": {"rev-vdW-DF2_zero_point_change_to_the_top_eV": -0.02, "rev-vdW-DF2_prefactor_over_the_top_at_300_°C_per_s": "1.6e+12", "log10_rate_constant_per_s": {"rev-vdW-DF2": [1.5, 3.4, 4.8], "r²SCAN+rVV10": [1.8, 3.7, 5.0], "optB88-vdW": [0.6, 2.7, 4.1], "RPBE": [-1.6, 0.8, 2.5], "range": [3.4, 2.9, 2.5], "range_without_RPBE": [1.2, 1.0, 0.9]}}, "backward": {"rev-vdW-DF2_zero_point_change_to_the_top_eV": 0.0, "rev-vdW-DF2_prefactor_over_the_top_at_300_°C_per_s": "9.9e+12", "log10_rate_constant_per_s": {"rev-vdW-DF2": [-6.1, -2.8, -0.4], "r²SCAN+rVV10": [-7.9, -4.2, -1.6], "optB88-vdW": [-5.4, -2.1, 0.1], "RPBE": [-5.0, -1.8, 0.4], "range": [2.9, 2.4, 2.0], "range_without_RPBE": [2.5, 2.1, 1.7]}}, "from_the_gas": {"about": "Of an ideal gas that is trapped at every collision, and then either leaves or takes this step, on 15 sites a nm².", "collisions_per_site_and_s_at_10_Pa": [6900.0, 6300.0, 5800.0], "log10_chance_per_collision": {"rev-vdW-DF2": [-10.8, -9.5, -8.5], "r²SCAN+rVV10": [-10.4, -9.1, -8.2], "optB88-vdW": [-10.6, -9.2, -8.3], "RPBE": [-20.5, -17.5, -15.3], "range": [10.1, 8.4, 7.1], "range_without_RPBE": [0.4, 0.4, 0.3]}}}, "in_rev-vdW-DF2": {"apart": {"SiHCl3*": "no bond to the slab", "Cl*": "Cl to 1 Co and 1 Si", "SiHCl2*": "Si to 1 Co and 2 Si"}, "along_the_path": {"before": {"eV_against_the_top_on_the_structures_mesh": -1.02, "parting_Si2–Cl4_Å": 2.04, "bonded": "no bond to the slab"}, "top": {"eV_against_the_top_on_the_structures_mesh": 0.0, "parting_Si2–Cl4_Å": 2.24, "bonded": "Cl to 1 Co"}, "after": {"eV_against_the_top_on_the_structures_mesh": -1.32, "parting_Si2–Cl4_Å": 3.35, "bonded": "Si to 1 Si; Cl to 1 Co and 1 Si"}}, "at_the_top": {"bonds_to_the_slab_Å": {"Cl4–Co(s)": [2.43]}, "own_bonds_Å": {"Cl1–Si2": 2.07, "Si2–H3": 1.48, "Si2–Cl4": 2.24, "Si2–Cl5": 2.06}, "bader_charge_e": -0.2, "bader_charges_e": {"Cl1": -0.73, "Si2": 2.52, "H3": -0.61, "Cl4": -0.64, "Cl5": -0.73}, "work_function_eV": {"clean": 5.15, "with_it": 4.97}, "d_band_centre_of_the_bonded_atoms_when_clean_eV": -1.26, "largest_move_of_a_slab_atom_Å": 0.21, "wavenumbers_cm-1": "156i 10 39 50 69 87 116 150 169 297 475 549 762 844 2192", "structure_Å": "Cl1 0.00 0.00 3.11; Si2 -1.01 1.80 3.02; H3 -1.74 1.79 4.31; Cl4 -2.91 2.36 1.96; Cl5 0.25 3.42 3.12; Co(s) -2.86 2.56 -0.47"}}, "notes": ["SiHCl3* is taken as it lands from the gas, with no full bond from its Si to the slab. A form with one may be much lower, and may be the one in which it lands on another face.", "In RPBE the reactant lies above the free molecule at this structure, so that method's rates here mean little."], "run_times": ["a search for a fragment's poses with the learned potential PET-MAD (113 atoms): 475 s on 16 vCPUs (AMD EPYC).", "a search for a step's saddles with the learned potential PET-MAD (113 atoms): 1,811 s on 16 vCPUs (AMD EPYC).", "rev-vdW-DF2 search for a saddle and its ends in our DFT code, with the learned potential PET-MAD choosing the steps, 2 runs (113 atoms): 752 to 1,371 s each on 16 vCPUs (AMD EPYC).", "rev-vdW-DF2 relaxation of a slab in our DFT code (108 atoms): 32 s on 16 vCPUs (AMD EPYC).", "rev-vdW-DF2 single point on a slab in our DFT code, with a search for lower electronic states, 3 runs (108 to 113 atoms): 27 to 520 s each on 16 vCPUs (AMD EPYC).", "r²SCAN+rVV10 single point on a slab in our DFT code, with a search for lower electronic states, 2 runs (108 to 113 atoms): 159 to 314 s each on 16 vCPUs (AMD EPYC).", "optB88-vdW single point on a slab in our DFT code, with a search for lower electronic states, 2 runs (108 to 113 atoms): 43 to 80 s each on 16 vCPUs (AMD EPYC).", "RPBE single point on a slab in our DFT code, with a search for lower electronic states, 2 runs (108 to 113 atoms): 38 to 60 s each on 16 vCPUs (AMD EPYC).", "searches for saddles and their ends with a learned potential, and not DFT (113 atoms): 20 s on one shared H100.", "rev-vdW-DF2 force constants of an adsorbate by finite differences in our DFT code (113 atoms): 741 s on 16 vCPUs (AMD EPYC)."]}